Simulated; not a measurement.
{"formula": "Y2PtAl6", "space_group": "P-3m1", "property": "relaxed structure and formation energy", "method": {"name": "r²SCAN", "program": "dft", "known_error": "On alloys and other crystals with few anions or none in our tests, it missed measured formation enthalpies by 0.05 eV per atom and volumes by 1.5% on average. Its competing phases and elements may have used any of our builds. Put on one zero, their energies agreed within 0.13 meV per atom in nine of ten, but about one magnetic run in fifty ended in another state."}, "notes": ["A learned potential took the relaxation's first steps, and DFT finished it. No distortion of lower symmetry was looked for, except any that an order of spins or orbitals brings, so the crystal may be unstable against one.", "The values with spin–orbit coupling rest on a further run, with no atom moved. All the others leave it out.", "The hull is built from a list of measured and predicted phases of these elements, in the same method. Most of those were relaxed by a learned potential and then loosely by DFT, which in a few left the potential's cell as it was.", "In our tests the cohesive energies of 22 transition metals missed by 0.4 eV per atom on average, and a compound carries its elements' errors in proportion.", "The states at the Fermi level are averaged over about 0.1 eV.", "The formation energy is relative to hcp Y (ferromagnetic in r²SCAN, unlike the real metal; the moments lower that metal by about 40 meV per Y atom), fcc Pt and fcc Al.", "Our list of phases has no other structure of this formula, so none was compared."], "values": {"formation_energy_eV_per_atom": -0.653, "energy_above_hull_meV_per_atom": 105, "cohesive_energy_eV_per_atom": 4.59, "band_gap_eV": 0.0, "states_at_fermi_level_per_eV_per_atom": 0.42, "unenhanced_sommerfeld_coefficient_mJ_per_K2_per_mol_of_atoms": 0.99, "density_g_per_cm3": 5.22, "volume_Å3_per_atom": 18.9, "magnetic_order": "none", "formation_energy_with_spin_orbit_eV_per_atom": -0.648, "band_gap_with_spin_orbit_eV": 0.0, "states_at_fermi_level_with_spin_orbit_per_eV_per_atom": 0.42, "dimensions_of_bonding": 3, "is_polar": false, "nearest_neighbours_Å": {"Pt–Al": 2.56, "Y–Al": 3.1}, "neighbours": {"Y": "12 Al (6 at 3.10, 3 at 3.12 and 3 at 3.62 Å), 3 Pt at 3.42 Å and 3 Y at 3.67 Å", "Pt": "6 Al at 2.56 Å and 6 Y at 3.42 Å [icosahedron]", "Al": "1 Pt at 2.56 Å, 6 Al (2 at 2.71, 2 at 2.79 and 2 at 2.97 Å) and 4 Y (2 at 3.10, 1 at 3.12 and 1 at 3.62 Å)"}, "lowest_mixture_of_other_formulas": [{"formula": "Y4Pt9Al24", "space_group": "P-1", "share_of_atoms": 0.457, "formation_energy_eV_per_atom": -0.993, "structure_is_by_analogy": true}, {"formula": "YAl2", "space_group": "Fd-3m", "share_of_atoms": 0.444, "formation_energy_eV_per_atom": -0.581, "structure_is_from": "the Materials Project"}, {"formula": "YAl3", "space_group": "P6_3/mmc", "share_of_atoms": 0.099, "formation_energy_eV_per_atom": -0.468, "structure_is_from": "the Materials Project"}], "energy_above_that_mixture_meV_per_atom": 105}, "structure": {"cell": {"a": 5.763, "c": 5.913}, "sites": [["Y", "2d", "1/3", "2/3", 0.1304], ["Pt", "1a", 0, 0, 0], ["Al", "6i", 0.1718, 0.8282, 0.6777]], "relaxed_in": "r²SCAN", "before_relaxation": {"source": "a calculated one from the Alexandria database", "space_group": "P-3m1", "cell": {"a": 5.79, "c": 5.933}, "sites": [["Y", "2d", "1/3", "2/3", 0.1296], ["Pt", "1a", 0, 0, 0], ["Al", "6i", 0.1731, 0.8269, 0.679]]}}, "notes_on_the_results": {"notes": ["No lower state came from starting with parallel or opposed spins."]}, "run_times": {"relaxation_and_ground_state": ["The learned potential PET-MAD, first guess at the structure, which DFT may not use (9 atoms): 9 s on 4 vCPUs (Intel Xeon).", "r²SCAN single point, 8 runs (9 atoms): from 9 s (4×4×4 k-mesh, spin-polarised) to 19 s (180 k-points, spin-polarised, light settings) on 4 vCPUs (Intel Xeon), summing to 1.9 min.", "r²SCAN single point, 4 runs (18 atoms, spin-polarised, light settings): from 5 s (108 k-points) to 11 s (90 k-points) on 16 vCPUs (AMD EPYC), summing to 32 s.", "r²SCAN relaxation, 2 runs (9 atoms): 7 s (336 k-points, 6 steps) and 8 s (675 k-points, 4 steps) on 16 vCPUs.", "r²SCAN single point with band energies (9 atoms, 336 k-points, bands at 189 k-points): 7 s on 16 vCPUs (AMD EPYC).", "r²SCAN single point with density of states (9 atoms, 5×5×5 k-mesh, 10×10×10 k-mesh for the density of states): 13 s on 4 vCPUs (Intel Xeon).", "r²SCAN+SOC single point with density of states (9 atoms, 5×5×5 k-mesh, 10×10×10 k-mesh for the density of states): 11 s on 16 vCPUs (AMD EPYC).", "Together these used 26 vCPU-minutes."]}}